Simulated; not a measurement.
{"formula": "Ti2Fe", "space_group": "Cmcm", "property": "magnetic moments under pressure", "method": {"name": "r²SCAN, from cells of slightly less and more volume with the shape and atoms relaxed, at 0 K", "program": "dft", "known_error": "In our tests of r²SCAN on three strongly magnetic metals, the net moment's fall with pressure was within 12% of the measured one in two of them, but three times too small in YFe₂, and in 29 crystals whose d ln m/d ln V was 1 or more, another meta-GGA found no magnetic order in half, and typically differed by a factor of two in the rest."}, "notes": ["The remaining notes are on the crystal's structure and ground state.", "r²SCAN puts the magnetic metals Cr, Fe and Co too low in energy beside many of their compounds, so one that has been made can seem unstable, most of all where that element is among its competing phases.", "r²SCAN can give a metal moments that are too large, or that the real one lacks, and can choose the wrong order."], "values": {"log_moment_slope_with_log_volume": 6.12, "hydrostatic_bulk_modulus_GPa": 116}, "structure": {"cell": {"a": 3.053, "b": 13.014, "c": 4.347}, "sites": [["Ti", "4c", 0, 0.0771, 0.25], ["Ti", "4c", 0, 0.7716, 0.25], ["Fe", "4c", 0, 0.4217, 0.25]], "relaxed_in": "r²SCAN", "starting_structure": "a calculated one from the Open Quantum Materials Database"}, "ground_state": {"method": "r²SCAN", "program": "dft", "energy_above_hull_meV_per_atom": 34, "magnetic_order": "antiferromagnetic"}, "notes_on_the_results": {"notes": ["With 2% less and more volume (steps of 0.02 in ln V), and the shape and atoms relaxed, in the same magnetic order, the pressure changes by +2.38 and −2.26 GPa, which is a bulk modulus of 116 GPa. Each 1% of volume changes a by 0.41%, b by 0.28% and c by 0.31%.", "The integral of the spin density's size, which is 0.80 μB per atom, changes by −12.88% when squeezed and by +11.62% when stretched, so d ln m/d ln V is 6.12."]}, "run_times": {"this_property": ["r²SCAN relaxation in a fixed cell, 8 runs (12 atoms, 528 k-points, spin-polarised): from 19 s to 33 s (both of those: 1 step) on 16 vCPUs, summing to 3.7 min."]}}